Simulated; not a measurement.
{"formula": "K2ZnBr4", "space_group": "P2_1", "property": "Seebeck coefficient against doping and temperature", "of": {"carriers": "electrons"}, "method": {"name": "Boltzmann equation at a constant relaxation time, on r²SCAN's bands with spin–orbit coupling and without rVV10", "program": "The DFT code and BoltzTraP2 26.3.1", "known_error": "In our only tests with gaps over 1 eV in r²SCAN, on three oxides and TiCoSb, whose gaps reach 2.2 eV, it fell short of all 14 measured coefficients, typically by a third."}, "notes": ["BoltzTraP2 interpolated the bands from 169 k-points that symmetry leaves distinct, and misses further points near the edges by about 1 meV.", "Each mass is that of one parabolic band with as many electrons and the same conductivity or Seebeck coefficient.", "The values without an axis are for grains of all orientations side by side. In so low a symmetry the axes are the conductivity's principal ones, which are found anew at each doping and temperature.", "While one sign of carrier conducts, the coefficient depends on how the relaxation time changes with energy, and not on its length. The second set of values has scattering in proportion to the density of states, which in doped crystals missed measurements by more, nearly always falling short, and sometimes had the wrong sign.", "The highest power factor is sought among the dopings of 10¹⁷ to 10²¹ per cm³ that give the coefficient the carriers' own sign, and leave the Fermi level within 0.5 eV of the gap.", "Doping only moves the Fermi level in the static crystal's bands, which is crude at 10²¹ per cm³. Phonon drag and polarons are left out, and whether the crystal can be so doped or so heated isn't calculated.", "The remaining notes are on the crystal's structure and ground state.", "The gap of a halide in r²SCAN+rVV10 is typically 25 to 35% too narrow, by our tests."], "caution": "Some of these results are doubtful; see the notes after them.", "structure": {"cell": {"a": 7.167, "b": 7.399, "c": 8.934, "beta": 108.71}, "sites": [["K", "2a", 0.2124, 0, 0.05], ["K", "2a", 0.2704, -0.0021, 0.571], ["Zn", "2a", 0.2189, 0.5308, 0.7961], ["Br", "2a", 0.0181, 0.2634, 0.7427], ["Br", "2a", 0.0241, 0.2702, 0.2703], ["Br", "2a", 0.4006, 0.5582, 0.073], ["Br", "2a", 0.419, 0.5506, 0.6272]], "relaxed_in": "r²SCAN+rVV10", "starting_structure": "a measured one from the Crystallography Open Database"}, "values": {"net_doping_per_cm3": [1e+18, 1e+19, 1e+20, 1e+21], "seebeck_coefficient_microvolt_per_K": {"300 K": [-377, -189, -57, null], "600 K": [-468, -273, -107, null], "900 K": [-522, -326, -146, null]}, "seebeck_coefficient_with_scattering_by_density_of_states_microvolt_per_K": {"300 K": [-326, -146, -32, null], "600 K": [-416, -223, -67, null], "900 K": [-467, -271, -97, null]}, "seebeck_coefficient_by_axis_microvolt_per_K": {"best conducting": {"300 K": [-378, -190, -58, null], "600 K": [-469, -275, -109, null], "900 K": [-524, -328, -149, null]}, "second": {"300 K": [-377, -189, -57, null], "600 K": [-468, -273, -107, null], "900 K": [-522, -326, -148, null]}, "third": {"300 K": [-376, -188, -56, null], "600 K": [-466, -271, -104, null], "900 K": [-518, -322, -142, null]}}, "conductivity_over_relaxation_time_1e18_per_ohm_m_s": {"300 K": [0.068, 0.67, 6.2, null], "600 K": [0.065, 0.64, 6.0, null], "900 K": [0.061, 0.61, 5.7, null]}, "conductivity_over_relaxation_time_by_axis_1e18_per_ohm_m_s": {"best conducting": {"300 K": [0.072, 0.72, 6.7, null], "600 K": [0.069, 0.69, 6.5, null], "900 K": [0.066, 0.66, 6.3, null]}, "second": {"300 K": [0.069, 0.68, 6.3, null], "600 K": [0.066, 0.65, 6.1, null], "900 K": [0.062, 0.62, 5.8, null]}, "third": {"300 K": [0.062, 0.61, 5.5, null], "600 K": [0.059, 0.58, 5.3, null], "900 K": [0.055, 0.55, 5.0, null]}}, "fermi_level_above_the_conduction_band_bottom_eV": {"300 K": [-0.05, 0.02, 0.18, null], "600 K": [-0.15, -0.02, 0.17, null], "900 K": [-0.28, -0.09, 0.14, null]}, "conductivity_mass_in_electron_masses": {"300 K": [0.41, 0.42, 0.46, null], "600 K": [0.44, 0.44, 0.47, null], "900 K": [0.46, 0.46, 0.49, null]}, "seebeck_mass_in_electron_masses": {"300 K": [0.4, 0.4, 0.42, null], "600 K": [0.41, 0.41, 0.42, null], "900 K": [0.42, 0.42, 0.42, null]}, "highest_power_factor_over_relaxation_time_1e10_W_per_m_K2_s": {"300 K": 2.6, "600 K": 7.0, "900 K": 12}, "doping_at_that_power_factor_per_cm3": {"300 K": 2e+19, "600 K": 6e+19, "900 K": 1e+20}, "seebeck_coefficient_at_that_power_factor_microvolt_per_K": {"300 K": -130, "600 K": -137, "900 K": -141}, "gap_of_these_bands_eV": 4.32}, "ground_state": {"method": "r²SCAN+rVV10", "program": "dft", "energy_above_hull_meV_per_atom": 0, "magnetic_order": "none"}, "notes_on_the_results": {"notes": ["The bands have a gap of 4.32 eV, against a gap of 4.42 eV without spin–orbit coupling.", "Within 0.3 eV of their bottom, the conduction bands have minima at Γ (one valley).", "A null Seebeck coefficient at one doping is where the Fermi level would lie over 0.5 eV beyond the gap, which wasn't calculated."]}, "run_times": {"this_property": ["r²SCAN single point (14 atoms, 24 k-points): 12 s on 4 vCPUs (AMD EPYC).", "r²SCAN single point (14 atoms, 90 k-points): 12 s on 16 vCPUs (AMD EPYC).", "r²SCAN single point with band energies (14 atoms, 24 k-points, bands at 73 k-points): 16 s on 16 vCPUs (AMD EPYC).", "r²SCAN single point with band energies (14 atoms, 24 k-points, bands at 5 k-points): 26 s on 4 vCPUs (Intel Xeon).", "r²SCAN+SOC single point with band energies, 3 runs (14 atoms, 24 k-points): from 39 s (bands at 32 k-points) to 87 s (bands at 106 k-points) on 16 vCPUs (AMD EPYC), summing to 2.8 min.", "BoltzTraP2, band interpolation and Boltzmann transport (14 atoms, 32 bands, 169 irreducible k-points): 7 s on 4 vCPUs (AMD EPYC).", "BoltzTraP2, band interpolation and search for valleys (14 atoms, 32 bands, 169 irreducible k-points): 3 s on 4 vCPUs (AMD EPYC).", "Together these used 55 vCPU-minutes."]}}